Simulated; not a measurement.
{"formula": "Al2O3", "space_group": "R-3c", "property": "the elastic constants, and the bulk, shear and Young's moduli, in a hybrid", "method": {"name": "small strains in a hybrid, starting from the crystal as relaxed in PBE0", "program": "dft", "run_in": "PBE0", "as_run": ["The DFT code strained the relaxed crystal in PBE0. Its stresses are corrected for a coarse k-mesh by runs of r²SCAN."], "in_general": "The crystal is strained slightly along each independent direction, in the hybrid that relaxed it and its own magnetic order. Each cell's atoms are relaxed on a coarse k-mesh, and r²SCAN's change of stress on a fine one corrects for that, except in a magnetic or correlated insulator, or where a strain nearly closes r²SCAN's gap. The moduli are Hill's means at 0 K. The DFT code relaxes the crystal and each strained cell's atoms, and gives the stresses. Our own scripts combine them and fit the constants."}, "notes": ["The DFT code strained the relaxed crystal in PBE0. Its stresses are corrected for a coarse k-mesh by runs of r²SCAN."], "structure": {"cell": {"a": 4.753, "c": 12.977}, "sites": [["Al", "12c", 0, 0, 0.1481], ["O", "18e", 0.3062, 0, 0.25]], "relaxed_in": "PBE0", "starting_structure": "a measured one from the Crystallography Open Database"}, "values": {"bulk_modulus_in_GPa": 258, "shear_modulus_in_GPa": 164, "Young's_modulus_in_GPa": 405}, "notes_on_the_results": {"notes": ["Elastic constants in GPa (atoms relaxed under strains of about 1%, x along a and y in the plane of a and b): C₁₁ = 500, C₁₂ = 166, C₁₃ = 122, C₃₃ = 503, C₄₄ = 149, C₁₄ = 21.3.", "A polycrystal, by Hill's mean: bulk modulus 258 GPa, shear modulus 164 GPa, Young's modulus 405 GPa, Poisson's ratio 0.24.", "Held at the hybrid's lattice and not its own, and with its atoms relaxed, r²SCAN gives a bulk modulus of 260 GPa and a shear modulus of 167 GPa."]}, "run_times": {"this_calculation": ["r²SCAN relaxation in a fixed cell for the elastic constants (10 atoms, 6×6×6 k-mesh, 4 steps): 9 s on 4 vCPUs (AMD EPYC).", "r²SCAN relaxation in a fixed cell for the elastic constants, 4 runs (10 atoms, 6×6×6 k-mesh, 5 steps): 5 to 11 s each on 16 vCPUs, summing to 29 s.", "PBE0 relaxation in a fixed cell for the elastic constants, 4 runs (10 atoms, 50 k-points, 4 steps): 20 to 50 s each on 16 vCPUs (AMD EPYC), summing to 1.9 min.", "r²SCAN single point for the elastic constants, 8 runs (10 atoms): from 2 s (50 k-points) to 4 s (6×6×6 k-mesh) on 4 vCPUs (AMD EPYC), summing to 24 s.", "Together these used 41 vCPU-minutes."]}}